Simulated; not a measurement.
{"formula": "Ir2TiSn", "space_group": "I4/mmm", "property": "relaxed structure and formation energy", "method": {"name": "r²SCAN", "program": "our DFT code", "known_error": "On alloys and other crystals with few anions or none in our tests, it missed measured formation enthalpies by 0.05 eV per atom and volumes by 1.5% on average. Its competing phases and elements may have used any of our builds. Put on one zero, their energies agreed within 0.13 meV per atom in nine of ten, but about one magnetic run in fifty ended in another state."}, "notes": ["A learned potential took the relaxation's first steps, and DFT finished it. No distortion of lower symmetry was looked for, except any that an order of spins or orbitals brings, so the crystal may be unstable against one.", "The values with spin–orbit coupling rest on a further run, with no atom moved. All the others leave it out. In our tests on six compounds, our DFT code and VASP differed by 0.01 eV per atom on average in the coupling's effect on the formation energy.", "The hull is built from a list of measured and predicted phases of these elements, in the same method. Most of those were relaxed by a learned potential and then loosely by DFT, which in a few left the potential's cell as it was.", "In our tests the cohesive energies of 22 transition metals missed by 0.4 eV per atom on average, and a compound carries its elements' errors in proportion.", "The states at the Fermi level are averaged over about 0.1 eV.", "Our list of phases has no other structure of this formula, so none was compared.", "r²SCAN puts grey tin, the reference for Sn, about 0.1 eV per atom too far below white tin, the metal (against the real difference in Mehl et al., arXiv:2010.07168). So a metal's formation energy can be about 0.1 eV too high for each Sn atom, as our fit to measured intermetallics also finds, with a wide scatter. That changes its energy above the hull only where elemental Sn is a competing phase."], "structure": {"cell": {"a": 4.106, "c": 7.462}, "sites": [["Ir", "4d", 0, 0.5, 0.25], ["Ti", "2a", 0, 0, 0], ["Sn", "2b", 0, 0, 0.5]], "relaxed_in": "r²SCAN", "before_relaxation": {"source": "a calculated one from the Alexandria database", "space_group": "I4/mmm", "cell": {"a": 4.129, "c": 7.525}, "sites": [["Ir", "4d", 0, 0.5, 0.25], ["Ti", "2a", 0, 0, 0], ["Sn", "2b", 0, 0, 0.5]]}}, "values": {"formation_energy_eV_per_atom": -0.648, "energy_above_hull_meV_per_atom": 37, "cohesive_energy_eV_per_atom": 6.2, "band_gap_eV": 0.0, "states_at_fermi_level_per_eV_per_atom": 0.15, "unenhanced_sommerfeld_coefficient_mJ_per_K2_per_mol_of_atoms": 0.34, "density_g_per_cm3": 14.55, "volume_Å3_per_atom": 15.72, "magnetic_order": "none", "formation_energy_with_spin_orbit_eV_per_atom": -0.626, "band_gap_with_spin_orbit_eV": 0.0, "states_at_fermi_level_with_spin_orbit_per_eV_per_atom": 0.14, "dimensions_of_bonding": 3, "is_polar": false, "nearest_neighbours_Å": {"Ir–Sn": 2.77, "Ir–Ti": 2.77}, "neighbours": {"Ir": "4 Ti at 2.77 Å, 4 Sn at 2.77 Å and 4 Ir at 2.90 Å [cuboctahedron]", "Ti": "8 Ir at 2.77 Å and 4 Sn at 2.90 Å [cuboctahedron]", "Sn": "8 Ir at 2.77 Å and 4 Ti at 2.90 Å [cuboctahedron]"}, "lowest_mixture_of_other_formulas": [{"formula": "TiIrSn", "space_group": "Cm", "share_of_atoms": 0.45, "formation_energy_eV_per_atom": -0.726, "structure_is_by_analogy": true}, {"formula": "TiIr3", "space_group": "Pm-3m", "share_of_atoms": 0.4, "formation_energy_eV_per_atom": -0.782, "structure_is_from": "the Materials Project"}, {"formula": "IrSn2", "space_group": "Fm-3m", "share_of_atoms": 0.15, "formation_energy_eV_per_atom": -0.298, "structure_is_from": "the Materials Project"}], "energy_above_that_mixture_meV_per_atom": 37}, "notes_on_the_results": {"notes": ["The formation energy is relative to fcc Ir, ω-Ti (lower in r²SCAN than its usual form) and grey Sn.", "No lower state came from starting with parallel spins.", "Its electrons could fill whole bands, but these overlap the next by at least 0.85 eV."]}, "run_times": {"relaxation_and_ground_state": ["The learned potential PET-MAD, first guess at the structure, which DFT may not use (4 atoms): 12 s on 4 vCPUs (AMD EPYC).", "Our DFT code, r²SCAN single point, 4 runs (4 atoms): from 7 s (128 k-points, spin-polarised) to 9 s (600 k-points, spin-polarised, light settings) on 4 vCPUs (AMD EPYC), summing to 32 s.", "Our DFT code, r²SCAN relaxation (4 atoms, 600 k-points, 6 steps): 12 s on 4 vCPUs (AMD EPYC).", "Our DFT code, r²SCAN relaxation (4 atoms, 3,456 k-points, 4 steps): 10 s on 16 vCPUs (AMD EPYC).", "Our DFT code, r²SCAN single point with band energies (4 atoms, 800 k-points, bands at 301 k-points): 15 s on 4 vCPUs (AMD EPYC).", "Our DFT code, r²SCAN single point with density of states (4 atoms, 14×14×14 k-mesh): 17 s on 4 vCPUs (AMD EPYC).", "Our DFT code, r²SCAN+SOC single point with density of states (4 atoms, 14×14×14 k-mesh): 22 s on 16 vCPUs (AMD EPYC).", "Together these used 14 vCPU-minutes."]}}